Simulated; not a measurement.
{"formula": "Rb2B2S7", "space_group": "C2/c", "property": "electric field gradients and quadrupole couplings", "method": {"name": "r²SCAN+rVV10", "program": "dft", "known_error": "In our tests on 74 crystals, 83 quadrupole couplings of various elements lay typically 10% from the measured ones, and within 25% four times in five, though small ones can be far off."}, "notes": ["The gradients are for atoms at rest. Vzz is the tensor's principal value of largest size. A coupling is the size of eQVzz/h, for the isotope's tabulated quadrupole moment Q (Stone, IAEA, INDC(NDS)-0833, 2021). A site's number counts its element's sites in the structure's order.", "The remaining notes are on the crystal's structure and ground state.", "The gap in r²SCAN+rVV10 is typically 20 to 30% too narrow, by our tests."], "caution": "Some of these results are doubtful; see the notes after them.", "structure": {"cell": {"a": 15.015, "b": 7, "c": 11.935, "beta": 123.21}, "sites": [["Rb", "8f", 0.1034, 0.2379, 0.0208], ["B", "8f", 0.1161, 0.2722, 0.3516], ["S", "4e", 0, 0.4475, 0.25], ["S", "8f", 0.0767, 0.0236, 0.2692], ["S", "8f", 0.137, 0.2858, 0.5247], ["S", "8f", 0.2291, 0.3778, 0.3434]], "relaxed_in": "r²SCAN+rVV10", "starting_structure": "a guess, made by putting other elements into another crystal's structure, and relaxing or resizing it with learned potentials"}, "values": {"sites": {"Rb": {"Vzz_1e21_V_per_m2": 1.98, "asymmetry": 0.34, "isotope": "87Rb", "quadrupole_coupling_size_MHz": 6.4, "highest_NQR_line_MHz": 3.26}, "B": {"Vzz_1e21_V_per_m2": -0.23, "asymmetry": 0.94, "Vzz_axis": "at 23° to its shortest bond (to S)", "isotope": "11B", "quadrupole_coupling_size_MHz": 0.222, "highest_NQR_line_MHz": 0.126}, "S1": {"Vzz_1e21_V_per_m2": 12.4, "asymmetry": 0.91, "isotope": "33S", "quadrupole_coupling_size_MHz": 20.9, "highest_NQR_line_MHz": 11.8}, "S2": {"Vzz_1e21_V_per_m2": 24.6, "asymmetry": 0.81, "isotope": "33S", "quadrupole_coupling_size_MHz": 41.2, "highest_NQR_line_MHz": 22.7}, "S3": {"Vzz_1e21_V_per_m2": 24.3, "asymmetry": 0.77, "isotope": "33S", "quadrupole_coupling_size_MHz": 40.8, "highest_NQR_line_MHz": 22.3}, "S4": {"Vzz_1e21_V_per_m2": 23.4, "asymmetry": 0.85, "isotope": "33S", "quadrupole_coupling_size_MHz": 39.3, "highest_NQR_line_MHz": 21.8}}}, "ground_state": {"method": "r²SCAN+rVV10", "program": "dft", "energy_above_hull_meV_per_atom": 0, "magnetic_order": "none"}, "notes_on_the_results": {"notes": ["By Löwdin's projections, B's p orbital along the axis of Vzz holds 0.80 electrons, and the two across it 0.78 each on average. These counts move charge from anions to cations, so they compare only between sites with like neighbours, and to about 0.03 electron. In our tests an imbalance of under 0.2 electron followed the gradient poorly.", "Where the asymmetry is near 1, Vzz's sign and axis say little."]}, "run_times": {"this_property": ["r²SCAN+rVV10 single point with electric field gradients (22 atoms, 72 k-points): 12 s on 16 vCPUs (AMD EPYC).", "r²SCAN+rVV10 single point (22 atoms, 72 k-points): 11 s on 16 vCPUs (AMD EPYC).", "Together these used 6.1 vCPU-minutes."]}}